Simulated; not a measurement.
{"formula": "CeRh3", "space_group": "Pm-3m", "property": "relaxed structure and ground state", "method": {"name": "r²SCAN0", "program": "dft", "in_general": "The crystal is relaxed with density functional theory in a plane-wave PAW code, using r²SCAN0, a hybrid of r²SCAN with a quarter of exact exchange, with spin. DFT starts from a learned potential's guess (PET-MAD or PET-OMat) where that lies near the starting structure, and from the starting structure too where the guess goes far. A few collinear magnetic orders are tried wherever a moment survives, and the relaxation keeps the starting symmetry unless such an order lowers it. All this is at 0 K, for perfectly ordered crystals, without zero-point energy, spin–orbit coupling, a Hubbard U or long-range dispersion forces. Here r²SCAN relaxes each crystal first and searches its magnetic orders. r²SCAN0 then relaxes it again on a coarser k-mesh, and its energy is corrected to the usual mesh by the change that r²SCAN shows between the two. In HSE06, where we tested it, that leaves an error of about 2 meV per atom in an insulator, and up to 20 in a metal. Where both functionals give a crystal no moments and a gap of over 0.15 eV, and r²SCAN shows that the coarser mesh displaces its structure, that is corrected in the same way.", "caveats": ["Elemental Ce has several states of the f electrons in r²SCAN0, and we haven't checked that the lowest is found. So a formation energy is less sure than usual."]}, "notes": ["Ce's 4f electrons are in the valence. Functionals often place such levels poorly, and we haven't tested r²SCAN0 on them.", "r²SCAN0 began from r²SCAN's result, and ran on a coarser k-mesh. Its energy is corrected to the usual mesh by the change that r²SCAN shows between the two, which in a metal leaves it uncertain by 5 to 20 meV per atom.", "Elemental Ce has several states of the f electrons in r²SCAN0, and we haven't checked that the lowest is found. So a formation energy is less sure than usual."], "structure": {"cell": {"a": 3.996}, "sites": [["Ce", "1a", 0, 0, 0], ["Rh", "3c", 0, 0.5, 0.5]], "relaxed_in": "r²SCAN0", "starting_structure": "a measured one from the Crystallography Open Database", "before_relaxation": {"space_group": "Pm-3m", "cell": {"a": 4.023}, "sites": [["Ce", "1a", 0, 0, 0], ["Rh", "3c", 0, 0.5, 0.5]]}}, "values": {"volume_Å3_per_atom": 15.95, "density_g_per_cm3": 11.68, "formation_energy_eV_per_atom": -0.722, "band_gap_eV": 0.0, "magnetic_order": "none"}, "measured": ["Measured at an unlisted temperature: a = 4.023 Å (Harris et al., Journal of the Less-Common Metals 29, 299, 1972; COD 1524497). The relaxed volume is 2.0% smaller."], "notes_on_the_results": {"notes": ["Relaxed CeRh₃: space group Pm-3m, 4 atoms in the primitive cell, 15.95 Å³ per atom, 11.68 g/cm³", "Neighbours: Ce has 12 Rh at 2.83 Å [cuboctahedron]. Rh has 4 Ce at 2.83 Å and 8 Rh at 2.83 Å [cuboctahedron]. The shortest Ce–Ce distance is 4.00 Å.", "Formation energy: −0.722 eV per atom, from distorted fcc Ce (space group I4/mmm, ferromagnetic in the lowest state that our search found in r²SCAN0) and fcc Rh (space group Fm-3m).", "Magnetism: no moments. No lower state with moments came from a search in r²SCAN, or from a start with high spins in r²SCAN0.", "r²SCAN had relaxed the crystal to 16.38 Å³ per atom.", "Band gap (r²SCAN0): none, so it is a metal."]}, "run_times": {"this_calculation": ["r²SCAN single point, 12 runs: from 7 s (4 atoms, 500 k-points) to 79 s (8 atoms, 216 k-points, spin-polarised, light settings) on 4 vCPUs (Intel Xeon), summing to 6.4 min.", "r²SCAN relaxation, 3 runs (4 atoms): from 54 s (3,456 k-points, 2 steps) to 70 s (9×9×9 k-mesh, spin-polarised, 4 steps) on 4 vCPUs (Intel Xeon), summing to 3.2 min.", "r²SCAN0 single point, 3 runs (4 atoms, 500 k-points): from 70 s to 1.8 min (spin-polarised) on 16 vCPUs, summing to 4.2 min.", "PBEsol+U single point (4 atoms, 54 k-points, spin-polarised): 5 s on 4 vCPUs (Intel Xeon).", "r²SCAN0 relaxation (4 atoms, 500 k-points, 5 steps): 92 s on 16 vCPUs (AMD EPYC).", "Together these used 2.2 vCPU-hours."]}}